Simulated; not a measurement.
{"formula": "Ca5SnBr12", "space_group": "C2/m", "property": "relaxed structure and formation energy", "method": {"name": "r²SCAN+rVV10", "program": "dft", "known_error": "On layered crystals in our tests, it missed measured formation enthalpies by 0.08 eV per atom and volumes by 1.9% on average. Its competing phases and elements may have used any of our builds. Put on one zero, their energies agreed within 0.13 meV per atom in nine of ten, but about one magnetic run in fifty ended in another state."}, "notes": ["A learned potential took the relaxation's first steps, and DFT finished it. No distortion of lower symmetry was looked for, except any that an order of spins or orbitals brings, so the crystal may be unstable against one.", "The values with spin–orbit coupling rest on a further run, with no atom moved. All the others leave it out.", "The hull is built from a list of measured and predicted phases of these elements, in the same method. Most of those were relaxed by a learned potential and then loosely by DFT, which in a few left the potential's cell as it was.", "A label such as Ca1 counts that element's sites, in the structure's order.", "The formation energy is relative to fcc Ca, grey Sn and solid Br₂.", "Our list of phases has no other structure of this formula, so none was compared.", "The gap of a halide in r²SCAN+rVV10 is typically 25 to 35% too narrow, by our tests."], "caution": "Some of these results are doubtful; see the notes after them.", "values": {"formation_energy_eV_per_atom": -2.047, "energy_above_hull_meV_per_atom": 7, "cohesive_energy_eV_per_atom": 3.84, "band_gap_eV": 3.64, "density_g_per_cm3": 3.63, "volume_Å3_per_atom": 32.47, "magnetic_order": "none", "formation_energy_with_spin_orbit_eV_per_atom": -2.042, "band_gap_with_spin_orbit_eV": 3.57, "dimensions_of_bonding": 2, "is_polar": false, "nearest_neighbours_Å": {"Ca–Br": 2.89, "Sn–Br": 2.98}, "neighbours": {"Ca1, Ca2 and Ca3": "6 Br at 2.89 to 2.90 Å [CaBr₆ octahedron, angles 86 to 94°]", "Sn": "6 Br at 2.98 Å [SnBr₆ octahedron, angles 86 to 94°]", "Br1 and Br4": "2 Ca at 2.89 Å and 1 Sn at 2.98 Å", "Br2 and Br3": "3 Ca at 2.90 Å"}, "lowest_mixture_of_other_formulas": [{"formula": "CaBr2", "space_group": "R-3m", "share_of_atoms": 0.833, "formation_energy_eV_per_atom": -2.298, "structure_is_from": "Alexandria"}, {"formula": "SnBr2", "space_group": "Pnma", "share_of_atoms": 0.167, "formation_energy_eV_per_atom": -0.832, "structure_is_from": "the Materials Project"}], "energy_above_that_mixture_meV_per_atom": 7}, "structure": {"cell": {"a": 7.356, "b": 12.742, "c": 12.708, "beta": 101.12}, "sites": [["Ca", "2a", 0, 0, 0], ["Ca", "4g", 0, 0.3335, 0], ["Ca", "4h", 0, 0.1667, 0.5], ["Sn", "2d", 0, 0.5, 0.5], ["Br", "4i", 0.1996, 0, 0.6272], ["Br", "4i", 0.3749, 0, 0.1246], ["Br", "8j", 0.1254, 0.1666, 0.8762], ["Br", "8j", 0.2138, 0.3286, 0.6273]], "relaxed_in": "r²SCAN+rVV10", "before_relaxation": {"source": "a calculated one from the Alexandria database", "space_group": "C2/m", "cell": {"a": 7.462, "b": 12.946, "c": 14.184, "beta": 90.05}, "sites": [["Ca", "2a", 0, 0, 0], ["Ca", "4g", 0, 0.3334, 0], ["Ca", "4h", 0, 0.1666, 0.5], ["Sn", "2d", 0, 0.5, 0.5], ["Br", "4i", 0.1572, 0, 0.6122], ["Br", "4i", 0.3337, 0, 0.1093], ["Br", "8j", 0.1663, 0.1667, 0.8907], ["Br", "8j", 0.1713, 0.3286, 0.6122]]}}, "notes_on_the_results": {"notes": ["Through their 6 Br, Ca1 and Ca2 each share edges with 6 Ca. Through its 6 Br, Ca3 shares edges with 3 Ca and 3 Sn. Through its 6 Br, Sn shares edges with 6 Ca.", "The strongest bonds, judged by their lengths, form layers, and the shortest contact between those is Br–Br at 3.94 Å.", "The CaBr₂ in the mixture lies 7 meV per atom below a measured form, which is in space group Pnnm (COD 4031227).", "No moments survive from a start with parallel spins.", "Whether the band gap is direct is left open, since the calculated cell is nearly 3 copies of a smaller one, whose bands it folds together."]}, "run_times": {"relaxation_and_ground_state": ["The learned potential PET-MAD, first guess at the structure, which DFT may not use (18 atoms): 11 s on 4 vCPUs (AMD EPYC).", "r²SCAN+rVV10 single point (18 atoms, 18 k-points, spin-polarised): 7 s on 16 vCPUs (AMD EPYC).", "r²SCAN+rVV10 single point (18 atoms, 12 k-points): 10 s on 4 vCPUs (Intel Xeon).", "r²SCAN+rVV10 relaxation, 3 runs (18 atoms): from 5 s (18 k-points, 2 steps) to 18 s (75 k-points, 2 steps) on 16 vCPUs, summing to 35 s.", "r²SCAN+rVV10 single point with band energies, 3 runs (18 atoms, 18 k-points): from 14 s (bands at 34 k-points) to 25 s (bands at 56 k-points) on 16 vCPUs (Intel Xeon), summing to 54 s.", "r²SCAN+rVV10+SOC single point with band energies (18 atoms, 12 k-points, bands at 12 k-points): 24 s on 16 vCPUs (Intel Xeon).", "Together these used 33 vCPU-minutes."]}}